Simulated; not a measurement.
{"formula": "Ag3SiCl2F6", "space_group": "C2/m", "property": "electric field gradients and quadrupole couplings", "method": {"name": "r²SCAN", "program": "dft", "known_error": "In our tests on 74 crystals, none a known magnet or with a U, 83 quadrupole couplings lay typically 10% from the measured ones, but small ones can be far off, and in four salts with nearly degenerate d orbitals Fe's Mössbauer splittings were mostly 1.6 to 3 times too large."}, "notes": ["The gradients are for atoms at rest. Vzz is the tensor's principal value of largest size. A coupling is the size of eQVzz/h, for the isotope's tabulated quadrupole moment Q (Stone, IAEA, INDC(NDS)-0833, 2021). A site's number counts its element's sites in the structure's order.", "The gradients are those of the magnetic state, whose order, uneven filling of the orbitals or slight distortion can give a site a gradient or an asymmetry that the structure's symmetry forbids. Where it makes a site's atoms differ, the largest is given. An NQR line leaves out the hyperfine field of that order, which would split it.", "The remaining notes are on the crystal's structure and ground state.", "Without a U, r²SCAN can turn an insulating oxide or halide with moments into a metal.", "r²SCAN can give a metal moments that are too large, or that the real one lacks, and can choose the wrong order."], "caution": "The crystal's structure or ground state is in some doubt; see the notes after the results.", "values": {"sites": {"Ag1": {"Vzz_1e21_V_per_m2": 5.76, "asymmetry": 0.1}, "Ag2": {"Vzz_1e21_V_per_m2": 6.23, "asymmetry": 0.78}, "Si": {"Vzz_1e21_V_per_m2": -1.18, "asymmetry": 0.31}, "Cl": {"Vzz_1e21_V_per_m2": 13.3, "asymmetry": 0.11, "Vzz_axis": "at 29° to its shortest bond (to Ag)", "isotope": "35Cl", "quadrupole_coupling_size_MHz": 26.3, "highest_NQR_line_MHz": 13.2}, "F1": {"Vzz_1e21_V_per_m2": 11.1, "asymmetry": 0.12}, "F2": {"Vzz_1e21_V_per_m2": 12.0, "asymmetry": 0.41}}}, "structure": {"cell": {"a": 12.579, "b": 6.202, "c": 4.691, "beta": 88.7}, "sites": [["Ag", "2a", 0, 0, 0], ["Ag", "4f", 0.25, 0.25, 0.5], ["Si", "2d", 0, 0.5, 0.5], ["Cl", "4i", 0.1879, 0, 0.1254], ["F", "4i", 0.3917, 0, 0.7165], ["F", "8j", 0.0579, 0.3039, 0.6999]], "relaxed_in": "r²SCAN", "starting_structure": "a calculated one from the Alexandria database"}, "ground_state": {"method": "r²SCAN", "program": "dft", "energy_above_hull_meV_per_atom": 0, "magnetic_order": "ferromagnetic", "kind_of_order_is_decided_in_this_method": false}, "notes_on_the_results": {"notes": ["By Löwdin's projections, Cl's p orbital along the axis of Vzz holds 1.70 electrons, and the two across it 1.88 each on average. These counts move charge from anions to cations, so they compare only between sites with like neighbours, and to about 0.03 electron. In our tests an imbalance of under 0.2 electron followed the gradient poorly.", "At Ag1, Ag2, Si, F1 and F2, a coarser mesh of k-points may change the gradient by up to a quarter, or by 0.04 × 10²¹ V/m² where it is small.", "The remaining notes are on the crystal's structure and ground state.", "The magnetic order is undecided, since the lowest states are too close to rank with confidence.", "The ground state's Fermi level lies about 0.5 eV below a gap of about 2.7 eV, with 1 hole between them for every 12 atoms."]}, "run_times": {"this_property": ["r²SCAN single point with electric field gradients, 2 runs (12 atoms, spin-polarised): 69 s (480 k-points) and 2.3 min (960 k-points) on 16 vCPUs (Intel Xeon).", "r²SCAN single point (12 atoms, 576 k-points, spin-polarised): 94 s on 16 vCPUs (Intel Xeon).", "Together these used 81 vCPU-minutes."]}}